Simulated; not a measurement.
{"material": "amorphous SiO₂/largely crystalline HfO₂ with an oxide layer of 50% In and 50% Sc", "family": "dipole layers between amorphous silica and largely crystalline hafnia", "design": {"dopant": "In", "codopant": "Sc", "share": 50}, "added_cations_1e14_per_cm2": {"In": 3.63, "Sc": 3.63}, "method": "Learned potentials made this structure. NEP89 quenched the two films, and PET-MAD relaxed them, and then, with every mass set to 25 u, melted the middle of the stack at 5000 K, held it at 3200 K for 4.5 ps, cooled it to 1400 K in 9 ps and then to 100 K, and relaxed it. r²SCAN at 500 eV (PAW, Γ point, dipole correction) then relaxed it for up to 12 steps, towards 0.12 eV/Å. Atoms tagged 0 stayed where the potentials put them, and those tagged 2 moved as one body. The undoped stacks' and crystalline oxides' values were calculated beforehand in the DFT code, with the same PAW files. A threshold shift is the vacuum step of a blank, which is the same stack with a layer of HfO₂, less this stack's.", "check_against_measurements": "This method missed its check: for six elements, differences between mean shifts were 0.32 V off, where 0.25 was allowed and predicting no change gives 0.44. That supports a large change's direction, and not its size. The other quantities are unchecked. No measured shift was compared for In. Measured with Sc alone, in other stacks: −0.05 V for a whole film of its oxide, with fixed charge taken out (Adachi et al., ECS Transactions 11(4), 157, 2007).", "limits": "There is no silicon channel, gate metal or fixed charge, and the layer was put at the interface by hand. The potentials have no explicit long-range electrostatics. PET-MAD's energies favour large dipoles more than r²SCAN's do, so it probably exaggerates differences between layers. The slab's free faces can set its gap. The melt's height is fixed by an assumed volume for each oxide, which the added thickness mostly repeats.", "note": "This is one small glass. Its step scatters from glass to glass by 0.6 to 1.2 V, depending on the layer, so only the mean of many is a prediction. A state's shares are as the DFT code divides it among the atoms, and another division would give other shares.", "zero_of_the_shifts": "The blank only adds HfO₂ to HfO₂, which should shift nothing, yet its vacuum step lies 0.26 ± 0.05 V from that of the stack with no layer, for an unknown cause. So the zero of these shifts is unsure by about that much, and those from the blank were mostly more negative than the measured ones. This layer's mean shift is negative from the blank and positive from the stack with no layer, so the calculation doesn't show which way it moves a threshold.", "threshold_shift_of_all_cells_V": {"mean": -0.08, "standard_error": 0.066, "cells": 127, "mean_from_the_stack_with_no_layer": 0.192}, "r2SCAN": {"vacuum_step_hafnia_less_silica_eV": -0.971, "slab_gap_eV": 2.594, "highest_filled_state_shares": {"O": 0.95, "Si": 0.04, "Hf": 0.0, "Sc": 0.0, "In": 0.01}, "lowest_empty_state_shares": {"O": 0.48, "Si": 0.07, "Hf": 0.0, "Sc": 0.0, "In": 0.46}, "threshold_shift_V": 0.005, "largest_force_left_eV_per_angstrom": 0.075, "dopants": {"In": {"effective_coordination_number": 4.6, "oxygen_bond_angstrom": 2.133, "share_of_its_oxygens_on_Si": 0.48, "share_of_its_oxygens_on_Hf": 0.57}, "Sc": {"effective_coordination_number": 5.16, "oxygen_bond_angstrom": 2.1, "share_of_its_oxygens_on_Si": 0.29, "share_of_its_oxygens_on_Hf": 0.76}}, "Si_O_Si_bridges": 41, "oxygens_on_one_Si": 14, "O_O_bonds": 0}, "HSE06_on_that_structure": {"vacuum_step_hafnia_less_silica_eV": -1.036, "slab_gap_eV": 3.741}, "structure_from_the_learned_potentials": {"cell_angstrom": [10.5, 10.5, 29.0], "elements": "O Si Si Si O O O Si O O O O O O O Si O O Si Si O O Si O O Si O O Si O Si O Si O Si O O O Si O O O O O Si Si O O O Si O O O O Si O O Si O O O O O Si O Si O Si Si Si O O O O Hf O O O Hf Hf O Hf O Hf Hf O O Hf O O O O Hf O O O O Hf Hf O O O Hf O O Hf O O O O Hf O Hf Hf O O Hf Hf Hf O O O O O O O O O Hf O O Hf Hf Hf Hf O O O O Hf O O O O Sc O O In In O Sc In O Sc O O O O O Sc O O In O", "tags": "00010101100101010011101101110001011110000001000010010101011110101100010112121211111222221212111212222222112122211212121121221211112122121122211111111111111111111111", "positions_angstrom": [[7.743, 0.365, 5.64], [9.655, 6.299, 8.259], [7.18, 1.645, 6.515], [8.82, 5.729, 10.977], [1.966, 5.513, 5.842], [2.802, 3.761, 9.898], [10.245, 7.582, 7.474], [2.625, 9.269, 10.394], [1.749, 10.44, 11.092], [6.762, 8.245, 5.446], [7.498, 1.3, 8.093], [9.923, 9.428, 12.035], [8.402, 5.485, 7.608], [8.908, 8.617, 14.35], [0.429, 5.288, 8.18], [3.403, 10.286, 14.816], [3.124, 0.401, 6.866], [3.268, 7.054, 7.604], [2.234, 7.796, 13.046], [3.702, 3.536, 11.338], [7.195, 5.359, 10.942], [9.973, 4.476, 5.888], [5.678, 5.961, 11.041], [6.07, 2.384, 14.691], [5.882, 6.712, 7.433], [1.919, 2.173, 13.504], [9.044, 6.784, 12.25], [6.88, 9.712, 10.157], [1.796, 0.036, 7.736], [5.55, 1.588, 6.316], [4.544, 6.226, 8.191], [2.317, 7.977, 11.399], [3.195, 3.532, 8.283], [9.197, 6.717, 9.723], [7.608, 1.652, 14.747], [7.492, 0.834, 13.371], [8.751, 2.732, 15.027], [1.057, 1.199, 8.631], [6.973, 10.341, 8.642], [4.412, 6.795, 5.306], [4.245, 4.676, 7.809], [9.366, 8.758, 5.454], [4.045, 2.17, 8.392], [2.46, 3.229, 12.372], [7.913, 9.271, 6.035], [8.308, 4.665, 6.211], [7.144, 5.593, 5.407], [2.264, 9.379, 8.782], [4.677, 2.263, 11.362], [2.872, 6.86, 6.027], [5.365, 10.351, 8.284], [4.82, 6.357, 9.726], [7.734, 9.245, 7.683], [4.241, 9.397, 10.503], [6.051, 6.814, 5.821], [9.892, 1.288, 10.883], [7.751, 3.126, 6.185], [9.69, 8.113, 12.975], [2.823, 9.135, 13.822], [5.902, 7.48, 11.586], [3.609, 0.7, 19.619], [1.903, 3.441, 7.271], [9.717, 4.379, 10.805], [0.908, 4.65, 6.748], [1.352, 3.028, 14.734], [5.696, 9.041, 11.123], [0.64, 10.018, 6.765], [0.274, 8.526, 6.274], [4.538, 0.976, 7.434], [0.285, 0.286, 11.746], [1.712, 7.989, 5.636], [0.66, 7.702, 13.5], [0.73, 4.162, 19.934], [2.194, 5.833, 21.873], [10.013, 2.32, 19.534], [10.167, 2.338, 21.666], [8.714, 7.648, 19.928], [2.195, 9.333, 21.875], [4.816, 2.321, 19.526], [4.946, 3.02, 16.222], [8.771, 4.014, 19.883], [9.751, 5.848, 19.645], [6.263, 4.462, 16.54], [3.661, 9.332, 23.273], [6.325, 0.589, 22.171], [7.44, 2.34, 21.874], [4.912, 5.838, 21.689], [6.325, 7.587, 22.171], [6.193, 7.561, 15.174], [4.956, 0.586, 23.646], [0.782, 9.475, 17.951], [7.771, 4.089, 23.69], [9.955, 9.308, 19.519], [6.142, 4.115, 19.854], [3.268, 9.011, 18.562], [7.438, 9.339, 21.876], [6.187, 9.352, 18.076], [3.66, 2.332, 23.273], [8.917, 2.337, 23.254], [10.21, 7.588, 23.62], [7.769, 0.59, 23.689], [10.166, 5.836, 21.666], [3.659, 5.832, 23.271], [4.912, 9.338, 21.69], [0.741, 7.447, 19.696], [5.11, 6.25, 16.089], [2.512, 7.582, 23.689], [6.161, 2.275, 17.876], [2.513, 4.082, 23.689], [4.956, 7.584, 23.646], [1.081, 0.582, 22.154], [5.626, 6.418, 17.972], [2.026, 7.627, 17.893], [1.08, 4.082, 22.151], [0.699, 7.467, 16.326], [2.512, 0.582, 23.694], [7.464, 4.054, 18.26], [8.917, 5.836, 23.253], [2.231, 0.484, 18.16], [5.85, 7.652, 20.098], [10.211, 4.084, 23.622], [8.868, 0.568, 19.41], [10.208, 0.587, 23.621], [4.956, 4.086, 23.647], [3.633, 3.887, 19.824], [4.913, 2.339, 21.69], [6.107, 0.647, 20.065], [3.838, 4.559, 15.625], [4.924, 9.485, 19.602], [7.557, 0.406, 15.842], [2.195, 2.331, 21.875], [10.424, 2.57, 16.136], [1.08, 7.583, 22.151], [8.916, 9.337, 23.254], [10.055, 9.138, 16.116], [7.439, 5.838, 21.874], [5.0, 10.296, 14.96], [8.905, 2.689, 17.732], [7.77, 7.587, 23.688], [6.325, 4.088, 22.172], [10.166, 9.337, 21.666], [2.866, 6.046, 18.752], [0.848, 0.528, 20.026], [8.787, 8.961, 17.637], [2.043, 5.682, 15.35], [0.922, 4.535, 16.766], [0.771, 1.118, 13.079], [0.247, 2.757, 9.838], [5.42, 1.235, 12.927], [3.264, 7.017, 16.329], [6.716, 9.322, 14.462], [2.162, 4.033, 18.36], [5.762, 9.705, 12.581], [4.634, 5.719, 19.647], [3.575, 2.369, 17.626], [2.676, 10.459, 16.235], [2.808, 6.43, 13.64], [8.405, 5.844, 18.087], [10.413, 0.58, 15.93], [7.252, 7.619, 18.479], [4.649, 4.849, 11.694], [0.93, 2.111, 18.012], [7.43, 0.508, 17.921], [3.262, 1.279, 13.966]]}, "structure_after_r2SCAN": {"cell_angstrom": [10.5, 10.5, 29.0], "elements": "O Si Si Si O O O Si O O O O O O O Si O O Si Si O O Si O O Si O O Si O Si O Si O Si O O O Si O O O O O Si Si O O O Si O O O O Si O O Si O O O O O Si O Si O Si Si Si O O O O Hf O O O Hf Hf O Hf O Hf Hf O O Hf O O O O Hf O O O O Hf Hf O O O Hf O O Hf O O O O Hf O Hf Hf O O Hf Hf Hf O O O O O O O O O Hf O O Hf Hf Hf Hf O O O O Hf O O O O Sc O O In In O Sc In O Sc O O O O O Sc O O In O", "tags": "00010101100101010011101101110001011110000001000010010101011110101100010112121211111222221212111212222222112122211212121121221211112122121122211111111111111111111111", "positions_angstrom": [[7.743, 0.365, 5.64], [9.655, 6.299, 8.259], [7.18, 1.645, 6.515], [8.862, 5.78, 10.991], [1.966, 5.513, 5.842], [2.776, 3.789, 9.872], [10.245, 7.582, 7.474], [2.653, 9.334, 10.377], [1.822, 10.541, 11.066], [6.762, 8.245, 5.446], [7.498, 1.3, 8.093], [10.013, 9.478, 11.958], [8.402, 5.485, 7.608], [8.977, 8.755, 14.274], [0.429, 5.288, 8.18], [3.483, 10.402, 14.735], [3.124, 0.401, 6.866], [3.268, 7.054, 7.604], [2.306, 7.907, 12.987], [3.717, 3.577, 11.294], [7.23, 5.419, 10.975], [9.973, 4.476, 5.888], [5.704, 5.996, 11.039], [6.149, 2.533, 14.562], [5.882, 6.712, 7.433], [1.962, 2.239, 13.456], [9.118, 6.853, 12.244], [6.902, 9.716, 10.148], [1.796, 0.036, 7.736], [5.55, 1.588, 6.316], [4.544, 6.226, 8.191], [2.312, 8.044, 11.343], [3.195, 3.532, 8.283], [9.2, 6.747, 9.712], [7.696, 1.818, 14.6], [7.586, 0.991, 13.229], [8.824, 2.913, 14.874], [1.057, 1.199, 8.631], [6.973, 10.341, 8.642], [4.412, 6.795, 5.306], [4.245, 4.676, 7.809], [9.366, 8.758, 5.454], [4.045, 2.17, 8.392], [2.458, 3.273, 12.29], [7.913, 9.271, 6.035], [8.308, 4.665, 6.211], [7.144, 5.593, 5.407], [2.264, 9.379, 8.782], [4.686, 2.303, 11.272], [2.872, 6.86, 6.027], [5.365, 10.351, 8.284], [4.848, 6.374, 9.718], [7.734, 9.245, 7.683], [4.27, 9.443, 10.504], [6.051, 6.814, 5.821], [9.943, 1.377, 10.883], [7.751, 3.126, 6.185], [9.769, 8.194, 12.935], [2.923, 9.254, 13.716], [5.887, 7.514, 11.598], [3.668, 0.906, 19.499], [1.903, 3.441, 7.271], [9.766, 4.443, 10.805], [0.908, 4.65, 6.748], [1.416, 3.152, 14.643], [5.716, 9.074, 11.124], [0.64, 10.018, 6.765], [0.274, 8.526, 6.274], [4.538, 0.976, 7.434], [0.348, 0.36, 11.712], [1.712, 7.989, 5.636], [0.742, 7.805, 13.482], [0.79, 4.369, 19.796], [2.246, 6.044, 21.729], [10.073, 2.525, 19.4], [10.22, 2.549, 21.522], [8.754, 7.848, 19.79], [2.247, 9.544, 21.732], [4.876, 2.519, 19.383], [5.01, 3.183, 16.078], [8.824, 4.221, 19.74], [9.796, 6.059, 19.513], [6.311, 4.641, 16.394], [3.713, 9.543, 23.129], [6.377, 0.8, 22.027], [7.492, 2.551, 21.73], [4.965, 6.049, 21.545], [6.377, 7.798, 22.028], [6.284, 7.718, 15.106], [5.008, 0.797, 23.502], [0.834, 9.676, 17.837], [7.823, 4.3, 23.546], [10.003, 9.506, 19.392], [6.196, 4.32, 19.709], [3.32, 9.215, 18.467], [7.49, 9.55, 21.732], [6.233, 9.557, 17.922], [3.713, 2.543, 23.129], [8.97, 2.548, 23.11], [10.262, 7.799, 23.477], [7.822, 0.801, 23.545], [10.218, 6.048, 21.522], [3.712, 6.043, 23.127], [4.964, 9.549, 21.546], [0.783, 7.652, 19.555], [5.155, 6.408, 15.966], [2.565, 7.793, 23.546], [6.226, 2.469, 17.728], [2.565, 4.293, 23.545], [5.008, 7.795, 23.502], [1.133, 0.794, 22.01], [5.675, 6.603, 17.833], [2.092, 7.84, 17.766], [1.133, 4.293, 22.007], [0.742, 7.662, 16.237], [2.564, 0.793, 23.55], [7.521, 4.261, 18.12], [8.97, 6.047, 23.11], [2.288, 0.686, 18.052], [5.909, 7.857, 19.947], [10.263, 4.295, 23.478], [8.929, 0.774, 19.278], [10.26, 0.798, 23.478], [5.008, 4.297, 23.504], [3.693, 4.082, 19.658], [4.966, 2.55, 21.546], [6.17, 0.853, 19.918], [3.876, 4.717, 15.517], [4.986, 9.686, 19.463], [7.661, 0.58, 15.707], [2.248, 2.542, 21.732], [10.468, 2.763, 16.025], [1.132, 7.794, 22.008], [8.969, 9.548, 23.11], [10.13, 9.339, 16.025], [7.492, 6.049, 21.73], [5.079, 10.45, 14.893], [8.961, 2.889, 17.602], [7.823, 7.798, 23.544], [6.377, 4.299, 22.028], [10.218, 9.548, 21.522], [2.916, 6.256, 18.634], [0.908, 0.734, 19.886], [8.837, 9.167, 17.516], [2.088, 5.838, 15.248], [0.952, 4.724, 16.628], [0.828, 1.158, 13.066], [0.347, 2.829, 9.866], [5.514, 1.33, 12.831], [3.307, 7.18, 16.209], [6.808, 9.47, 14.416], [2.216, 4.244, 18.214], [5.832, 9.782, 12.553], [4.694, 5.921, 19.512], [3.636, 2.523, 17.475], [2.718, 10.535, 16.134], [2.916, 6.544, 13.539], [8.452, 6.047, 17.944], [10.495, 0.784, 15.85], [7.3, 7.814, 18.32], [4.668, 4.876, 11.669], [1.003, 2.326, 17.896], [7.488, 0.709, 17.79], [3.326, 1.393, 13.903]]}, "run_times": ["melt and quench of 2 cells with the learned potential PET-MAD, 64 runs (164 atoms): 2,557 to 7,213 s each on 4 vCPUs (AMD EPYC, Intel Xeon).", "r²SCAN relaxation, 128 runs (164 atoms): 101 to 719 s each on 16 vCPUs (AMD EPYC, Intel Xeon).", "HSE06 single point, 4 runs (164 atoms): 594 to 761 s each on 16 vCPUs (AMD EPYC, Intel Xeon)."]}